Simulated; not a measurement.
{"formula": "Cu2TiS3", "space_group": "Cmc2_1", "property": "spontaneous polarisation and its reversal", "method": {"name": "r²SCAN, by the Berry phase along a path from a relaxed non-polar structure, at 0 K", "program": "The DFT code, with our own scripts for that structure, the path, the branch and the barrier", "known_error": "In our tests on 22 ferroelectric phases, the polarisation at 0 K was typically 28% from the one measured at finite temperature and usually too high, by half or more in all five with barriers under 5 meV per atom. At worst it was 6.6 times the measured one in SrBi₂Ta₂O₉ and 3.5 times in Sn₂P₂S₆, or 1.9 and 2.3 times other published values, which we took up only after seeing those misses. No measurement tests the barrier or the field."}, "notes": ["The polarisation is the change from the reference, a non-polar structure halfway to the reversed crystal, on the one branch that the Berry phase follows over 7 points of a path from there to the crystal, which are interpolated and not relaxed. It is the charge that this route carries, and one that moves other atoms, or turns whole molecules, can give another size or the opposite sign.", "The reference was relaxed with its symmetry held, and is given with its own axes, origin and order of sites.", "The shifts of the crystal's sites run from the reference to the crystal, and are measured from the mean of the S atoms.", "The reference is the top of the path. Another route could be easier.", "The ideal field comes from the path's steepest slope of the energy against the polarisation, with the whole crystal turning over at once. Real crystals switch at far lower fields, by moving the walls between domains, if they don't break down first.", "The search went on to far references, which take a large shear, or a shift of over 1.2 Å for some atom or 0.56 Å as a root mean square.", "Of six far references that were found, DFT was given only the two that a learned potential, PET-OMat, chose after relaxing each itself. No value here is the potential's.", "References were sought only in the crystal's primitive cell. An antipolar order that needs a larger cell wasn't tried, and could lie far lower, even below the crystal.", "The remaining notes are on the crystal's structure and ground state.", "r²SCAN puts Cu's and Ag's filled d levels too high, so such a compound's gap is typically 0.6 to 1.1 eV too narrow, and can close."], "caution": "The crystal's structure or ground state is in some doubt; see the notes after the results.", "values": {"spontaneous_polarisation_μC_per_cm2": 63.1, "switching_barrier_upper_bound_meV_per_atom": 110, "polar_well_depth_upper_bound_meV_per_atom": 110, "ideal_switching_field_upper_bound_MV_per_cm": 34.6, "its_components_along_the_axes_μC_per_cm2": {"c": 63.1}, "quanta_between_branches_μC_per_cm2": {"c": 45.2}, "shifts_along_the_polarisation_Å": {"Cu": 0.92, "Ti": 0.72, "S1": -0.08, "S2": 0.04}, "reference_band_gap_eV": 0.16, "reference_energy_above_the_crystal_meV_per_atom": 110, "reference_structure": {"space_group": "Cmcm", "cell": {"a": 11.341, "b": 7.28, "c": 5.144}, "sites": [["Cu", "8g", 0.1672, 0.1837, 0.25], ["Ti", "4c", 0, 0.6967, 0.25], ["S", "4c", 0, 0.3628, 0.25], ["S", "8g", 0.166, 0.8629, 0.25]]}}, "structure": {"cell": {"a": 10.96, "b": 6.468, "c": 6.284}, "sites": [["Cu", "8b", 0.1684, 0.1668, 0], ["Ti", "4a", 0, 0.3378, 0.4685], ["S", "4a", 0, 0.3209, 0.8414], ["S", "8b", 0.1665, 0.1626, 0.3608]], "relaxed_in": "r²SCAN", "starting_structure": "a calculated one from the Alexandria database"}, "ground_state": {"method": "r²SCAN", "program": "dft", "energy_above_hull_meV_per_atom": 48, "magnetic_order": "none"}, "notes_on_the_results": {"notes": ["The path has a gap at every point that was calculated.", "A far one, in space group C2/c, lies 203 meV per atom above the crystal. It gives no polarisation, since it has no gap, or one under 0.15 eV, in r²SCAN (whose gaps are usually too narrow).", "A far one, in space group P222_1, lies 396 meV per atom above the crystal. It gives no polarisation, since it has no gap, or one under 0.15 eV, in r²SCAN (whose gaps are usually too narrow).", "The remaining notes are on the crystal's structure and ground state.", "Another structure of this formula, one built by analogy with a form of Cu₂TiTe₃, in space group C2/m, lies 28 meV per atom below the crystal."]}, "run_times": {"this_property": ["r²SCAN relaxation, 5 runs (12 atoms): from 12 s (200 k-points, 3 steps) to 28 s (96 k-points, 12 steps) on 16 vCPUs, summing to 88 s.", "r²SCAN relaxation (12 atoms, 90 k-points, 3 steps): 17 s on 4 vCPUs (AMD EPYC).", "r²SCAN single point, 2 runs (12 atoms): 15 s (192 k-points) and 28 s (400 k-points) on 4 vCPUs (AMD EPYC).", "r²SCAN single point (12 atoms, 448 k-points): 12 s on 16 vCPUs (AMD EPYC).", "r²SCAN single point with band energies (12 atoms, 96 k-points, bands at 121 k-points): 14 s on 16 vCPUs (AMD EPYC).", "r²SCAN single point with band energies, 4 runs (12 atoms, 96 k-points): from 9 s (bands at 8 k-points) to 12 s (bands at 23 k-points) on 4 vCPUs (AMD EPYC), summing to 43 s.", "r²SCAN single point with Berry-phase polarisation, 7 runs (12 atoms, 252 k-points): 20 to 27 s each on 4 vCPUs (AMD EPYC), summing to 2.9 min.", "The learned potential PET-OMat, screening of polarisation-switching paths (12 atoms, 6 paths): 22 s on 4 vCPUs (Intel Xeon).", "Together these used 50 vCPU-minutes."]}}